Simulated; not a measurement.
{"formula": "PdSi64", "space_group": "R-3m", "property": "orbital make-up of the electronic states", "method": {"name": "r²SCAN, with Löwdin's projections of the states", "program": "our DFT code", "known_error": "In our tests on 61 crystals, our DFT code and VASP agreed within 0.05 eV on a centre and 1 point on a share nine times in ten, but another choice of orbitals often changes a share by 10 to 60% of itself, and typically moves a centre by 0.1 eV, or by 0.3 for an early metal's d and 0.7 for a metal's p."}, "notes": ["Our DFT code projects the states on free atoms' orbitals, made orthogonal by Löwdin's method, and our own script averages over energy, so counts and shares are approximate.", "A shell's centre is the mean energy of the middle 80% of its filled states, over all its element's atoms, and its marks are the means around their 10% and 90% points. Its count includes its share of the bonds, so a formally empty shell has one too.", "Energies are from the valence-band top, and states are counted down to −12 eV, or −17 for Si 3p. A shell may have gaps between its marks, so its centre is a mean and needn't be a level. Weight in a distant band can pull a mark far out, and the centre too.", "The shares of the highest filled and the lowest empty state are means over any states that are degenerate with them. Those within 0.3 eV can differ, since a flatter band nearby can outweigh that state.", "The remaining notes are on the crystal's structure and ground state.", "In an intermetallic compound, boride, carbide or silicide of a transition metal, the gap in r²SCAN can be too wide as well as too narrow."], "caution": "Some of these results are doubtful; see the notes after them.", "values": {"filled_shells": {"Pd 4d": {"electrons_per_atom": 9.4, "centre_eV": -3.99, "lower_mark_eV": -7.0, "upper_mark_eV": -1.6}, "Si 3p": {"electrons_per_atom": 2.8, "centre_eV": -3.83, "lower_mark_eV": -8.7, "upper_mark_eV": -1.4}}, "shares_within_0.3_eV_of_the_valence_band_top_percent": {"Si 3p": 90, "Pd 4d": 5, "the rest": 5}, "shares_within_0.3_eV_of_the_conduction_band_bottom_percent": {"Si 3p": 55, "the rest": 45}, "shares_of_the_highest_filled_state_percent": {"Si 3p": 91, "Pd 4d": 3, "the rest": 6}, "shares_of_the_lowest_empty_state_percent": {"Si 3p": 55, "the rest": 45}}, "structure": {"cell": {"a": 15.459, "c": 18.898}, "sites": [["Pd", "3a", 0, 0, 0], ["Si", "6c", 0, 0, 0.1846], ["Si", "6c", 0, 0, 0.3102], ["Si", "18h", 0.0829, 0.9171, 0.3534], ["Si", "18h", 0.0829, 0.9171, 0.4784], ["Si", "18h", 0.0845, 0.9155, 0.8539], ["Si", "18h", 0.0882, 0.9118, 0.9784], ["Si", "18h", 0.1646, 0.8354, 0.6431], ["Si", "18h", 0.1665, 0.8335, 0.5186], ["Si", "36i", 0.0004, 0.25, 0.3131], ["Si", "36i", 0.0003, 0.2505, 0.8117]], "relaxed_in": "r²SCAN", "starting_structure": "a calculated one from the Open Quantum Materials Database"}, "ground_state": {"method": "r²SCAN", "program": "our DFT code", "energy_above_hull_meV_per_atom": 29, "magnetic_order": "none"}, "notes_on_the_results": {"notes": ["The rest of the states lies in shells that aren't named, such as most elements' outer s, or in no orbital, as between the atoms. At the conduction-band bottom it is so large that the named shells are a poor description. Most metals' empty p shells aren't projected on, so their neighbours' counts and shares take in part of that weight."]}, "run_times": {"this_property": ["Our DFT code, r²SCAN single point with density of states (65 atoms, 3×3×3 k-mesh, 5×5×5 k-mesh for the density of states): 81 s on 16 vCPUs (AMD EPYC)."]}}